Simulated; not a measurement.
{"formula": "MgCN2", "space_group": "R-3m", "property": "electronic permittivity and Born charges", "method": {"name": "HSE06 perturbation theory, with the ions held, on the structure from r²SCAN", "program": "dft", "known_error": "In our tests of HSE06 on 19 crystals without moments, the electronic permittivity was typically 2% from the measured one, and at worst 35% too low."}, "notes": ["The indices and the reflectance, at normal incidence, hold well below the gap and above the vibrations, and the polarisability is by Clausius and Mossotti's relation. A single permittivity is a mean over directions, and the single index and the reflectance follow from the mean electronic permittivity. The principal indices are listed lowest first, and the birefringence is their spread.", "Tensors have x along a and y in the plane of a and b, and a Born tensor is that of the atom at its site's listed position, with a row for each direction of the field.", "The structure's stability wasn't tested in HSE06.", "The remaining notes are on the crystal's structure and ground state.", "The gap in r²SCAN is typically 20 to 30% too narrow, by our tests."], "caution": "The crystal's structure or ground state is in some doubt; see the notes after the results.", "structure": {"cell": {"a": 3.264, "c": 14.125}, "sites": [["Mg", "3a", 0, 0, 0], ["C", "3b", 0, 0, 0.5], ["N", "6c", 0, 0, 0.4134]], "relaxed_in": "r²SCAN", "starting_structure": "a calculated one from the Materials Project"}, "values": {"electronic_permittivity": 3.2, "refractive_index": 1.79, "principal_refractive_indices": [1.603, 1.603, 2.112], "birefringence": 0.509, "reflectance_below_the_gap": 0.08, "electronic_polarisability_Å3_per_formula_unit": 4.39, "electronic_permittivity_tensor": [[2.57, 0, 0], [0, 2.57, 0], [0, 0, 4.46]], "born_charges_e": [{"site": "Mg", "mean": 2.41, "tensor": [[2.1, 0, 0], [0, 2.1, 0], [0, 0, 3.04]]}, {"site": "C", "mean": 1.45, "tensor": [[0.14, 0, 0], [0, 0.14, 0], [0, 0, 4.06]]}, {"site": "N", "mean": -1.93, "tensor": [[-1.12, 0, 0], [0, -1.12, 0], [0, 0, -3.55]]}]}, "ground_state": {"method": "r²SCAN", "program": "dft", "energy_above_hull_meV_per_atom": 0, "magnetic_order": "none"}, "notes_on_the_results": {"notes": ["The remaining notes are on the crystal's structure and ground state.", "Learned potentials relaxed some other structures of this formula and put them higher, and DFT didn't calculate them, so one may still be lower."]}, "run_times": {"this_property": ["HSE06 single point (4 atoms, 49 k-points): 4 s on 16 vCPUs (AMD EPYC).", "HSE06 DFPT permittivity and Born charges with their ground state (4 atoms, 49 k-points, 128-point k-mesh for the field's response in a reduced basis, 4×4×4 k-mesh for the exact exchange in that response): 3.3 min on 16 vCPUs (Intel Xeon).", "Together these used 54 vCPU-minutes."]}}